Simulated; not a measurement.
{"formula": "HgCdPo2", "space_group": "R3m", "property": "band gap", "method": {"name": "HSE06, without phonons or spin–orbit coupling, but for the values that name the coupling", "program": "dft", "known_error": "In our tests HSE06 closed several narrow gaps, of up to 0.3 eV, and an optical one of 0.75 eV. A zero can also be false where the real crystal has a lower symmetry."}, "notes": ["The calculation keeps the crystal's symmetry, so it could miss a gap that needs orbitals or charges to order, or atoms to pair.", "The remaining notes are on the crystal's structure and ground state.", "Nearly all the compounds of Po from which the hull is built are copies of like elements' compounds, so a missing competing phase is likelier than usual."], "caution": "The crystal's structure or ground state is in some doubt; see the notes after the results.", "values": {"band_gap_eV": 0.0, "band_gap_with_spin_orbit_eV": 0.0}, "structure": {"cell": {"a": 4.753, "c": 23.228}, "sites": [["Hg", "3a", 0, 0, 0], ["Cd", "3a", 0, 0, 0.4999], ["Po", "3a", 0, 0, 0.1256], ["Po", "3a", 0, 0, 0.6251]], "relaxed_in": "r²SCAN+rVV10", "starting_structure": "a guess, made by putting other elements into another crystal's structure, with its cell estimated from like compounds, by learned potentials and a fit to DFT's volumes"}, "ground_state": {"method": "r²SCAN+rVV10", "program": "dft", "energy_above_hull_meV_per_atom": 16, "band_gap_eV": 0.0, "band_gap_with_spin_orbit_eV": 0.0, "magnetic_order": "none"}, "notes_on_the_results": {"notes": ["The bands touch, cross or nearly do, so any gap is under 0.05 eV.", "The band edges aren't followed once the gap has closed, so how far the bands overlap or have crossed is unknown.", "When HSE06 is made self-consistent with spin–orbit coupling, any gap is still under 0.05 eV.", "The remaining notes are on the crystal's structure and ground state.", "The ground state's bands, in r²SCAN+rVV10, touch or overlap only slightly, and that functional can close a real gap."]}, "run_times": {"this_property": ["HSE06 single point with band energies (4 atoms, 108 k-points, bands at 1 k-point): 14 s on 16 vCPUs (AMD EPYC).", "HSE06+SOC single point with band energies (4 atoms, 108 k-points, bands at 1 k-point): 1.7 min on 16 vCPUs (AMD EPYC).", "Together these used 31 vCPU-minutes."]}}